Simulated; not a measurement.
{"formula": "C20H18OS", "space_group": "P2_1", "property": "electric field gradients and quadrupole couplings", "method": {"name": "r²SCAN+rVV10", "program": "dft", "known_error": "In our tests on 74 crystals, 83 quadrupole couplings of various elements lay typically 10% from the measured ones, and within 25% four times in five, though small ones can be far off."}, "notes": ["The gradients are for atoms at rest. Vzz is the tensor's principal value of largest size. A coupling is the size of eQVzz/h, for the isotope's tabulated quadrupole moment Q (Stone, IAEA, INDC(NDS)-0833, 2021). A site's number counts its element's sites in the structure's order.", "Our tests had no ²H. Where water or a CH₃, NH₃ or NH₄ group turns, a measured coupling is an average, and can be far smaller.", "The remaining notes are on the crystal's structure and ground state.", "In a crystal of molecules, the gap in r²SCAN+rVV10 was typically 35 to 45% narrower than by G₀W₀ in our tests."], "caution": "Some of these results are doubtful; see the notes after them.", "values": {"sites": {"C1": {"Vzz_1e21_V_per_m2": -2.21, "asymmetry": 0.04}, "C2": {"Vzz_1e21_V_per_m2": 3.89, "asymmetry": 0.26}, "C3": {"Vzz_1e21_V_per_m2": 1.7, "asymmetry": 0.15}, "C4": {"Vzz_1e21_V_per_m2": 4.68, "asymmetry": 0.09}, "C5": {"Vzz_1e21_V_per_m2": -0.24, "asymmetry": 0.96}, "C6": {"Vzz_1e21_V_per_m2": -0.64, "asymmetry": 0.96}, "C7": {"Vzz_1e21_V_per_m2": 2.0, "asymmetry": 0.43}, "C8": {"Vzz_1e21_V_per_m2": -2.49, "asymmetry": 0.16}, "C9": {"Vzz_1e21_V_per_m2": 2.0, "asymmetry": 0.26}, "C10": {"Vzz_1e21_V_per_m2": -0.4, "asymmetry": 0.95}, "C11": {"Vzz_1e21_V_per_m2": -0.76, "asymmetry": 0.93}, "C12": {"Vzz_1e21_V_per_m2": -0.91, "asymmetry": 0.6}, "C13": {"Vzz_1e21_V_per_m2": 2.49, "asymmetry": 0.47}, "C14": {"Vzz_1e21_V_per_m2": 3.01, "asymmetry": 0.1}, "C15": {"Vzz_1e21_V_per_m2": -0.69, "asymmetry": 0.96}, "C16": {"Vzz_1e21_V_per_m2": 2.87, "asymmetry": 0.16}, "C17": {"Vzz_1e21_V_per_m2": 2.93, "asymmetry": 0.19}, "C18": {"Vzz_1e21_V_per_m2": 2.84, "asymmetry": 0.15}, "C19": {"Vzz_1e21_V_per_m2": -0.68, "asymmetry": 0.78}, "C20": {"Vzz_1e21_V_per_m2": 3.09, "asymmetry": 0.06}, "H1": {"Vzz_1e21_V_per_m2": 2.79, "asymmetry": 0.02, "isotope": "2H", "quadrupole_coupling_size_MHz": 0.193, "highest_NQR_line_MHz": 0.146}, "H2": {"Vzz_1e21_V_per_m2": 2.96, "asymmetry": 0.08, "isotope": "2H", "quadrupole_coupling_size_MHz": 0.205, "highest_NQR_line_MHz": 0.158}, "H3": {"Vzz_1e21_V_per_m2": 2.75, "asymmetry": 0.01, "isotope": "2H", "quadrupole_coupling_size_MHz": 0.19, "highest_NQR_line_MHz": 0.143}, "H4": {"Vzz_1e21_V_per_m2": 2.65, "asymmetry": 0.03, "isotope": "2H", "quadrupole_coupling_size_MHz": 0.183, "highest_NQR_line_MHz": 0.138}, "H5": {"Vzz_1e21_V_per_m2": 2.81, "asymmetry": 0.02, "isotope": "2H", "quadrupole_coupling_size_MHz": 0.194, "highest_NQR_line_MHz": 0.147}, "H6": {"Vzz_1e21_V_per_m2": 2.91, "asymmetry": 0.08, "isotope": "2H", "quadrupole_coupling_size_MHz": 0.201, "highest_NQR_line_MHz": 0.155}, "H7": {"Vzz_1e21_V_per_m2": 2.85, "asymmetry": 0.06, "isotope": "2H", "quadrupole_coupling_size_MHz": 0.197, "highest_NQR_line_MHz": 0.151}, "H8": {"Vzz_1e21_V_per_m2": 2.93, "asymmetry": 0.06, "isotope": "2H", "quadrupole_coupling_size_MHz": 0.203, "highest_NQR_line_MHz": 0.155}, "H9": {"Vzz_1e21_V_per_m2": 2.78, "asymmetry": 0.01, "isotope": "2H", "quadrupole_coupling_size_MHz": 0.192, "highest_NQR_line_MHz": 0.145}, "H10": {"Vzz_1e21_V_per_m2": 2.76, "asymmetry": 0.02, "isotope": "2H", "quadrupole_coupling_size_MHz": 0.191, "highest_NQR_line_MHz": 0.144}, "H11": {"Vzz_1e21_V_per_m2": 2.91, "asymmetry": 0.07, "isotope": "2H", "quadrupole_coupling_size_MHz": 0.201, "highest_NQR_line_MHz": 0.154}, "H12": {"Vzz_1e21_V_per_m2": 2.88, "asymmetry": 0.05, "isotope": "2H", "quadrupole_coupling_size_MHz": 0.199, "highest_NQR_line_MHz": 0.152}, "H13": {"Vzz_1e21_V_per_m2": 2.86, "asymmetry": 0.06, "isotope": "2H", "quadrupole_coupling_size_MHz": 0.198, "highest_NQR_line_MHz": 0.151}, "H14": {"Vzz_1e21_V_per_m2": 2.87, "asymmetry": 0.06, "isotope": "2H", "quadrupole_coupling_size_MHz": 0.199, "highest_NQR_line_MHz": 0.152}, "H15": {"Vzz_1e21_V_per_m2": 2.79, "asymmetry": 0.01, "isotope": "2H", "quadrupole_coupling_size_MHz": 0.193, "highest_NQR_line_MHz": 0.145}, "H16": {"Vzz_1e21_V_per_m2": 2.76, "asymmetry": 0.0, "isotope": "2H", "quadrupole_coupling_size_MHz": 0.191, "highest_NQR_line_MHz": 0.143}, "H17": {"Vzz_1e21_V_per_m2": 2.77, "asymmetry": 0.01, "isotope": "2H", "quadrupole_coupling_size_MHz": 0.191, "highest_NQR_line_MHz": 0.144}, "H18": {"Vzz_1e21_V_per_m2": 2.74, "asymmetry": 0.01, "isotope": "2H", "quadrupole_coupling_size_MHz": 0.189, "highest_NQR_line_MHz": 0.142}, "O": {"Vzz_1e21_V_per_m2": -16.4, "asymmetry": 0.15, "Vzz_axis": "at 90° to its shortest bond (to C)", "isotope": "17O", "quadrupole_coupling_size_MHz": 10.2, "highest_NQR_line_MHz": 3.04}, "S": {"Vzz_1e21_V_per_m2": 15.6, "asymmetry": 0.38, "isotope": "33S", "quadrupole_coupling_size_MHz": 26.2, "highest_NQR_line_MHz": 13.4}}}, "structure": {"cell": {"a": 9.086, "b": 9.273, "c": 9.687, "beta": 116.32}, "sites": [["C", "2a", 0.0305, 0, 0.0957], ["C", "2a", 0.0368, 0.6233, 0.7119], ["C", "2a", 0.0616, 0.5981, 0.8684], ["C", "2a", 0.0674, 0.6962, 0.498], ["C", "2a", 0.1119, 0.1533, 0.5635], ["C", "2a", 0.132, 0.1077, 0.4195], ["C", "2a", 0.1498, 0.6703, 0.665], ["C", "2a", 0.1639, 0.6332, 0.1328], ["C", "2a", 0.1744, 0.6738, 1.0023], ["C", "2a", 0.2116, 0.3556, 0.4776], ["C", "2a", 0.2297, 0.283, 0.6269], ["C", "2a", 0.2567, 0.2194, 0.4143], ["C", "2a", 0.3263, 0.6918, 0.759], ["C", "2a", 0.3368, 0.2366, 0.0585], ["C", "2a", 0.4071, 0.2267, 0.6926], ["C", "2a", 0.4028, 0.8172, 0.743], ["C", "2a", 0.4111, 0.11, 0.0441], ["C", "2a", 0.4221, 0.5882, 0.8665], ["C", "2a", 0.4255, 0.1821, 0.546], ["C", "2a", 0.4308, 0.34, 0.1652], ["H", "2a", 0.0876, 0.3948, 0.4054], ["H", "2a", 0.1214, 0.9261, 0.173], ["H", "2a", 0.1394, 0.0694, 0.651], ["H", "2a", 0.1766, -0.0026, 0.4239], ["H", "2a", 0.2018, 0.3486, 0.7057], ["H", "2a", 0.2293, 0.6738, 0.2487], ["H", "2a", 0.2064, 0.2541, 0.9881], ["H", "2a", 0.258, 0.7558, 1.0001], ["H", "2a", 0.2554, 0.2282, 0.3017], ["H", "2a", 0.2985, 0.4441, 0.4984], ["H", "2a", 0.3306, 0.8973, 0.6588], ["H", "2a", 0.3392, 0.0282, 0.9617], ["H", "2a", 0.3741, 0.4388, 0.1774], ["H", "2a", 0.3653, 0.4904, 0.8811], ["H", "2a", 0.4296, 0.1382, 0.7737], ["H", "2a", 0.4553, 0.0678, 0.5454], ["H", "2a", 0.4925, 0.3135, 0.7545], ["H", "2a", 0.4782, 0.7439, 0.4659], ["O", "2a", 0.1299, 0.7459, 0.4193], ["S", "2a", 0.0211, 0.4991, 0.096]], "relaxed_in": "r²SCAN+rVV10", "starting_structure": "a measured one from the Crystallography Open Database"}, "ground_state": {"method": "r²SCAN+rVV10", "program": "dft", "energy_above_hull_meV_per_atom": 160, "magnetic_order": "none"}, "notes_on_the_results": {"notes": ["By Löwdin's projections, O's p orbital along the axis of Vzz holds 1.84 electrons, and the two across it 1.46 each on average. These counts move charge from anions to cations, so they compare only between sites with like neighbours, and to about 0.03 electron. In our tests such counts followed large changes of a gradient, but not always those of about 10%.", "Where the asymmetry is near 1, Vzz's sign and axis say little."]}, "run_times": {"this_property": ["r²SCAN+rVV10 single point with electric field gradients (80 atoms, 56 k-points): 83 s on 16 vCPUs (Intel Xeon).", "r²SCAN+rVV10 single point (80 atoms, 56 k-points): 94 s on 16 vCPUs (Intel Xeon).", "Together these used 47 vCPU-minutes."]}}